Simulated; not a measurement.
{"formula": "Nb6CoRu5", "space_group": "C2/m", "property": "relaxed structure and formation energy", "method": {"name": "r²SCAN", "program": "dft", "known_error": "On magnetic metals in our tests, it missed measured formation enthalpies by 0.08 eV per atom and volumes by 2% on average. Its competing phases and elements may have used any of our builds. Put on one zero, their energies agreed within 0.13 meV per atom in nine of ten, but about one magnetic run in fifty ended in another state."}, "notes": ["A learned potential took the relaxation's first steps, and DFT finished it. No distortion of lower symmetry was looked for, except any that an order of spins or orbitals brings, so the crystal may be unstable against one.", "The hull is built from a list of measured and predicted phases of these elements, in the same method. Most of those were relaxed by a learned potential and then loosely by DFT, which in a few left the potential's cell as it was.", "In our tests the cohesive energies of 22 transition metals missed by 0.4 eV per atom on average, and a compound carries its elements' errors in proportion.", "The states at the Fermi level are averaged over about 0.1 eV.", "A label such as Nb1 counts that element's sites, in the structure's order.", "The formation energy is relative to bcc Nb, ferromagnetic fcc Co (lower in r²SCAN than its usual form) and hcp Ru.", "Our list of phases has no other structure of this formula, so none was compared.", "r²SCAN puts the magnetic metals Cr, Fe and Co too low in energy beside many of their compounds, so one that has been made can seem unstable, most of all where that element is among its competing phases. In our tests, the formation energies of CoSb, Co₂P, Zr₂Co, HfCo₂, FeGe, FeSi and Cr₃Si lay about 0.1 to 0.2 eV per atom above measured ones, but those of Pt's alloys with Cr or Fe (CrPt₃, FePt, FePt₃ and Fe₃Pt) lay about as far below.", "r²SCAN can give a metal moments that are too large, or that the real one lacks, and can choose the wrong order."], "caution": "Some of these results are doubtful; see the notes after them.", "structure": {"cell": {"a": 13.84, "b": 6.123, "c": 4.52, "beta": 102.67}, "sites": [["Nb", "4g", 0, 0.2478, 0], ["Nb", "8j", 0.1604, 0.251, 0.6878], ["Co", "2c", 0, 0, 0.5], ["Ru", "2d", 0, 0.5, 0.5], ["Ru", "4i", 0.1715, 0, 0.2027], ["Ru", "4i", 0.3242, 0, 0.7961]], "relaxed_in": "r²SCAN", "before_relaxation": {"source": "a calculated one from the Alexandria database", "space_group": "C2/m", "cell": {"a": 13.83, "b": 6.133, "c": 4.578, "beta": 101.76}, "sites": [["Nb", "4g", 0, 0.2452, 0], ["Nb", "8j", 0.1599, 0.2494, 0.6926], ["Co", "2c", 0, 0, 0.5], ["Ru", "2d", 0, 0.5, 0.5], ["Ru", "4i", 0.1719, 0, 0.2092], ["Ru", "4i", 0.3252, 0, 0.7953]]}}, "values": {"formation_energy_eV_per_atom": -0.219, "energy_above_hull_meV_per_atom": 59, "cohesive_energy_eV_per_atom": 6.45, "band_gap_eV": 0.0, "states_at_fermi_level_per_eV_per_atom": 0.87, "unenhanced_sommerfeld_coefficient_mJ_per_K2_per_mol_of_atoms": 2.05, "density_g_per_cm3": 9.97, "volume_Å3_per_atom": 15.57, "magnetic_order": "ferromagnetic", "kind_of_order_is_decided_in_this_method": false, "net_moment_μB_per_formula_unit": 1.71, "dimensions_of_bonding": 3, "is_polar": false, "nearest_neighbours_Å": {"Nb–Ru": 2.67, "Nb–Co": 2.68}, "neighbours": {"Nb1": "2 Co at 2.72 Å, 6 Ru (2 at 2.74, 2 at 2.80 and 2 at 2.86 Å) and 6 Nb at 2.88 to 3.40 Å", "Nb2": "7 Ru at 2.67 to 2.76 Å, 1 Co at 2.68 Å and 6 Nb at 2.88 to 3.40 Å", "Co": "8 Nb (4 at 2.68 and 4 at 2.72 Å) and 4 Ru (2 at 2.97 and 2 at 3.06 Å) [distorted cuboctahedron]", "Ru1": "8 Nb (4 at 2.67 and 4 at 2.74 Å), 2 Ru at 3.02 Å and 2 Co at 3.06 Å [distorted cuboctahedron]", "Ru2": "8 Nb at 2.71 to 2.80 Å, 1 Co at 2.97 Å and 4 Ru (1 at 3.03, 2 at 3.06 and 1 at 3.09 Å)", "Ru3": "8 Nb at 2.69 to 2.86 Å and 5 Ru at 3.02 to 3.09 Å"}, "lowest_mixture_of_other_formulas": [{"formula": "NbRu", "space_group": "Immm", "share_of_atoms": 0.833, "formation_energy_eV_per_atom": -0.309, "structure_is_by_analogy": true}, {"formula": "NbCo", "space_group": "Pm-3m", "share_of_atoms": 0.167, "formation_energy_eV_per_atom": -0.127, "structure_is_from": "the Materials Project"}], "energy_above_that_mixture_meV_per_atom": 59}, "notes_on_the_results": {"notes": ["The magnetic order is undecided, since the lowest states are too close to rank with confidence."]}, "run_times": {"relaxation_and_ground_state": ["The learned potential PET-OMat, first guess at the structure, which DFT may not use (12 atoms): 8 s on 4 vCPUs (Intel Xeon).", "r²SCAN single point, 2 runs (12 atoms): 13 s (60 k-points, spin-polarised) and 20 s (243 k-points, light settings) on 4 vCPUs (Intel Xeon).", "r²SCAN single point, 16 runs (spin-polarised): from 14 s (12 atoms, 288 k-points, light settings) to 2.4 min (24 atoms, 288 k-points) on 16 vCPUs (AMD EPYC), summing to 11 min.", "r²SCAN relaxation, 3 runs (spin-polarised): from 37 s (12 atoms, 216 k-points, 7 steps) to 3.4 min (24 atoms, 288 k-points, 4 steps) on 16 vCPUs (AMD EPYC), summing to 6.2 min.", "r²SCAN single point with band energies (12 atoms, 576 k-points, bands at 338 k-points, spin-polarised): 54 s on 16 vCPUs (AMD EPYC).", "Together these used 4.9 vCPU-hours."]}}